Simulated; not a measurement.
{"formula": "Zr2Ge", "space_group": "I4/mmm", "property": "relaxed structure and formation energy", "method": {"name": "r²SCAN", "program": "dft", "known_error": "On alloys and other crystals with few anions or none in our tests, it missed measured formation enthalpies by 0.05 eV per atom and volumes by 1.5% on average. Its competing phases and elements may have used any of our builds. Put on one zero, their energies agreed within 0.13 meV per atom in nine of ten, but about one magnetic run in fifty ended in another state."}, "notes": ["A learned potential took the relaxation's first steps, and DFT finished it. No distortion of lower symmetry was looked for, except any that an order of spins or orbitals brings, so the crystal may be unstable against one.", "The hull is built from a list of measured and predicted phases of these elements, in the same method. Most of those were relaxed by a learned potential and then loosely by DFT, which in a few left the potential's cell as it was.", "In our tests the cohesive energies of 22 transition metals missed by 0.4 eV per atom on average, and a compound carries its elements' errors in proportion.", "The states at the Fermi level are averaged over about 0.1 eV.", "A label such as Zr1 counts that element's sites, in the structure's order.", "The formation energy is relative to ω-Zr (lower in r²SCAN than its usual form) and diamond Ge."], "structure": {"cell": {"a": 3.937, "c": 15.483}, "sites": [["Zr", "4c", 0, 0.5, 0], ["Zr", "4e", 0, 0, 0.1803], ["Ge", "4e", 0, 0, 0.3612]], "relaxed_in": "r²SCAN", "before_relaxation": {"source": "a calculated one from the Alexandria database", "space_group": "I4/mmm", "cell": {"a": 3.957, "c": 15.508}, "sites": [["Zr", "4c", 0, 0.5, 0], ["Zr", "4e", 0, 0, 0.1803], ["Ge", "4e", 0, 0, 0.3611]]}}, "values": {"formation_energy_eV_per_atom": -0.749, "energy_above_hull_meV_per_atom": 57, "cohesive_energy_eV_per_atom": 5.84, "band_gap_eV": 0.0, "states_at_fermi_level_per_eV_per_atom": 0.52, "unenhanced_sommerfeld_coefficient_mJ_per_K2_per_mol_of_atoms": 1.22, "density_g_per_cm3": 7.06, "volume_Å3_per_atom": 20.0, "magnetic_order": "none", "dimensions_of_bonding": 3, "is_polar": false, "nearest_neighbours_Å": {"Zr–Zr": 2.78, "Zr–Ge": 2.8}, "neighbours": {"Zr1": "8 Zr (4 at 2.78 and 4 at 3.42 Å) and 4 Ge at 2.91 Å [distorted cuboctahedron]", "Zr2": "5 Ge (1 at 2.80 and 4 at 2.86 Å) and 8 Zr (4 at 3.42 and 4 at 3.52 Å)", "Ge": "9 Zr (1 at 2.80, 4 at 2.86 and 4 at 2.91 Å)"}, "shortest_distances_of_other_pairs_Å": {"Ge–Ge": 3.94}, "lowest_mixture_of_other_formulas": [{"formula": "Zr5Ge3", "space_group": "P6_3/mcm", "share_of_atoms": 0.667, "formation_energy_eV_per_atom": -0.874, "structure_is_from": "the Materials Project"}, {"formula": "Zr3Ge", "space_group": "P4_2/n", "share_of_atoms": 0.333, "formation_energy_eV_per_atom": -0.597, "structure_is_from": "the Materials Project"}], "energy_above_that_mixture_meV_per_atom": 32}, "notes_on_the_results": {"notes": ["The crystal lies 57 meV per atom above another structure of this formula, one built by analogy with a form of Hf₂Ge, in space group I4/mcm. That structure has a formation energy of −0.806 eV per atom and 20.0 Å³ per atom, and is listed with 6 atoms in its primitive cell. On its own mesh of k-points, that structure's gap is zero in r²SCAN.", "No lower state came from starting with parallel or opposed spins. The first, coarse run had moments, which died in the relaxation."]}, "run_times": {"relaxation_and_ground_state": ["The learned potential PET-MAD, first guess at the structure, which DFT may not use (6 atoms): 17 s on 4 vCPUs (AMD EPYC).", "r²SCAN single point, 12 runs: from 5 s (6 atoms, 243 k-points, light settings) to 19 s (12 atoms, 196 k-points, spin-polarised, light settings) on 4 vCPUs (AMD EPYC), summing to 2.1 min.", "r²SCAN single point, 2 runs (12 atoms, spin-polarised, light settings): 8 s (200 k-points) and 25 s (288 k-points) on 16 vCPUs (AMD EPYC).", "r²SCAN relaxation, 2 runs (6 atoms, 400 k-points, spin-polarised, 5 steps): 8 to 10 s each on 16 vCPUs.", "r²SCAN single point with band energies (6 atoms, 400 k-points, bands at 172 k-points): 17 s on 4 vCPUs (AMD EPYC).", "Together these used 24 vCPU-minutes."]}}